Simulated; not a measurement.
{"material": "β-Al₀.₇₅In₀.₂₅GaO₃/β-Al₀.₅Ga₁.₅O₃ on β-Al₀.₇₅In₀.₂₅GaO₃(001)", "family": "junctions of β-Ga₂O₃'s alloys", "design": {"substrate": "beta-Al0.75In0.25GaO3", "face": "001", "first": "beta-Al0.75In0.25GaO3", "second": "beta-Al0.5Ga1.5O3"}, "junction": "β-Al₀.₇₅In₀.₂₅GaO₃/β-Al₀.₅Ga₁.₅O₃ on β-Al₀.₇₅In₀.₂₅GaO₃(001)", "structure": "β-gallia", "substrate": "β-Al₀.₇₅In₀.₂₅GaO₃", "face": "(001)", "method": {"program": "dft", "version": "0.2.0 for most permittivities and relaxations of superlattices", "settings": "PAW at 520 eV. Each layer is relaxed in r²SCAN as a strained bulk crystal. Its band edges are those of a dielectric-dependent hybrid, which is PBE0 with its share of exact exchange set once to the inverse of the layer's electronic permittivity in r²SCAN. r²SCAN adds the shifts from a finer k-mesh and from spin–orbit coupling. The potentials at the atoms of an r²SCAN superlattice line up the two layers, whose middles are held while the interfaces relax, and the barriers are the mean of its two interfaces'."}, "check_against_measurements": {"summary": "The barrier for electrons was compared with 10 measured junctions of β-(Al,Ga)₂O₃ on β-Ga₂O₃ (Bhuiyan et al., 2020, 2021 and 2023; Wakabayashi et al., 2018), each a valence offset from photoemission plus measured gaps, with up to 52% Al, which was rounded to eighths. Its mean error was 0.07 eV in a value and 0.12 eV in a change between two junctions, but nine of the ten come from one laboratory and are uncertain by 0.15 to 0.2 eV, and four are on (100), which isn't offered here since its calculated value depends by up to 0.2 eV on where the alloy's cell is cut. The barrier for holes, on which the type of alignment rests, failed its check, and the face's effect, alloys with In or more Al, other substrates and the gaps are unchecked.", "properties": {"barrier for electrons": {"bar": "met", "least_change_taken_as_resolved": "0.2 eV"}}, "failed": {"barrier for holes": "an error in a change of 0.133 eV, against a bar of 0.06 and 0.125 for predicting no change"}}, "warnings": "An alloy is one small ordered cell, the interfaces are undoped, and the atoms don't vibrate. Whether a layer could be grown, or would relax its strain, separate or take another structure, is untested.", "definitions": "The barrier for electrons is the second layer's conduction edge less the first's, and that for holes is the first's valence edge less the second's. Of the four methods, the last is the result, and the only one that the check against measurements speaks of. The substrate only sets the lattice in the plane. Strain is positive under tension, against a lattice that in an alloy is interpolated linearly between calculated ones.", "barriers_from_the_first_layer_into_the_second_eV": {"r²SCAN": {"electrons": -0.061, "holes": -0.009}, "HSE06": {"electrons": -0.033, "holes": -0.014}, "dielectric-dependent hybrid": {"electrons": -0.054, "holes": -0.053}, "that hybrid with spin–orbit coupling": {"electrons": -0.054, "holes": -0.053}}, "calculated_alignment": "between straddling and staggered, as one barrier is under 0.1 eV", "layers": [{"material": "β-Al₀.₇₅In₀.₂₅GaO₃", "is_an_ordered_model_of_an_alloy": true, "strains_along_the_cell_vectors_in_the_plane_percent": [0.0, 0.0], "principal_strains_in_the_plane_percent": [0.0, 0.0], "strain_along_the_growth_percent": 0.18, "mean_bonds_A": {"In–O": 2.134, "Al–O": 1.952, "Ga–O in tetrahedra": 1.848}, "electronic_permittivity_r2scan": 3.5, "share_of_exact_exchange": 0.286, "orbitals_of_the_edges_r2scan": {"valence": {"O 2p": 0.982, "Ga 3d": 0.009}, "conduction": {"O 2s": 0.293, "O 2p": 0.071, "In 5s": 0.152, "Al 3s": 0.125, "Ga 4s": 0.345, "Ga 4p": 0.008}}, "gap_eV": {"r²SCAN": 3.298, "HSE06": 4.402, "dielectric-dependent hybrid": 5.495, "that hybrid with spin–orbit coupling": 5.496}, "structure_before_relaxing_A": {"symbols": ["O", "O", "O", "O", "O", "O", "O", "O", "O", "O", "O", "O", "In", "Al", "Al", "Al", "Ga", "Ga", "Ga", "Ga"], "cell": [[12.268, 0.0, 0.0], [0.0, 3.037, 0.0], [-1.343098, 0.0, 5.632068]], "positions": [[1.876479, 0.0, 0.619527], [8.010479, 1.5185, 0.619527], [5.739752, 0.0, 1.447441], [11.873752, 1.5185, 1.447441], [9.558702, 0.0, 2.461214], [3.424702, 1.5185, 2.461214], [1.3662, 0.0, 3.170854], [7.5002, 1.5185, 3.170854], [5.18515, 0.0, 4.184626], [-0.94885, 1.5185, 4.184626], [9.048423, 0.0, 5.01254], [2.914423, 1.5185, 5.01254], [7.675147, 0.0, 1.768469], [1.541147, 1.5185, 1.768469], [3.249755, 0.0, 3.863598], [9.383755, 1.5185, 3.863598], [10.888545, 0.0, 1.154574], [4.754545, 1.5185, 1.154574], [0.036357, 0.0, 4.477494], [6.170357, 1.5185, 4.477494]]}, "structure_after_relaxing_A": {"symbols": ["O", "O", "O", "O", "O", "O", "O", "O", "O", "O", "O", "O", "In", "Al", "Al", "Al", "Ga", "Ga", "Ga", "Ga"], "cell": [[12.268, 0.0, 0.0], [0.0, 3.037, 0.0], [-1.369563, 0.0, 5.642331]], "positions": [[1.861829, 0.0, 0.683848], [8.062135, 1.5185, 0.451186], [5.5535, 0.0, 1.359284], [11.971689, 1.5185, 1.501123], [9.686109, 0.0, 2.592343], [3.311747, 1.5185, 2.449983], [1.364576, 0.0, 3.170517], [7.57182, 1.5185, 3.338657], [5.041604, 0.0, 4.09301], [-0.943006, 1.5185, 4.246213], [9.199362, 0.0, 5.063364], [2.867673, 1.5185, 4.898256], [7.639539, 0.0, 1.792389], [1.513563, 1.5185, 1.808799], [3.178093, 0.0, 3.793542], [9.477558, 1.5185, 3.965351], [10.966855, 0.0, 1.219566], [4.561281, 1.5185, 1.057844], [0.054026, 0.0, 4.528783], [6.044414, 1.5185, 4.409256]]}}, {"material": "β-Al₀.₅Ga₁.₅O₃", "is_an_ordered_model_of_an_alloy": true, "strains_along_the_cell_vectors_in_the_plane_percent": [1.04, 1.0], "principal_strains_in_the_plane_percent": [1.0, 1.04], "strain_along_the_growth_percent": -0.62, "mean_bonds_A": {"Al–O": 1.951, "Ga–O": 1.999, "Ga–O in tetrahedra": 1.849}, "electronic_permittivity_r2scan": 3.57, "share_of_exact_exchange": 0.28, "orbitals_of_the_edges_r2scan": {"valence": {"O 2p": 0.985, "Ga 3d": 0.01}, "conduction": {"O 2s": 0.305, "O 2p": 0.045, "Al 3s": 0.077, "Ga 4s": 0.563, "Ga 4p": 0.009}}, "gap_eV": {"r²SCAN": 3.228, "HSE06": 4.355, "dielectric-dependent hybrid": 5.388, "that hybrid with spin–orbit coupling": 5.388}, "structure_before_relaxing_A": {"symbols": ["O", "O", "O", "O", "O", "O", "O", "O", "O", "O", "O", "O", "Al", "Ga", "Al", "Ga", "Ga", "Ga", "Ga", "Ga"], "cell": [[12.268, 0.0, 0.0], [0.0, 3.037, 0.0], [-1.372661, 0.0, 5.559145]], "positions": [[1.873227, 0.0, 0.611506], [8.007227, 1.5185, 0.611506], [5.732154, 0.0, 1.4287], [11.866154, 1.5185, 1.4287], [9.545783, 0.0, 2.429346], [3.411783, 1.5185, 2.429346], [1.349556, 0.0, 3.129799], [7.483556, 1.5185, 3.129799], [5.163185, 0.0, 4.130445], [-0.970815, 1.5185, 4.130445], [9.022112, 0.0, 4.947639], [2.888112, 1.5185, 4.947639], [7.665865, 0.0, 1.745572], [1.531865, 1.5185, 1.745572], [3.229475, 0.0, 3.813574], [9.363475, 1.5185, 3.813574], [10.882485, 0.0, 1.139625], [4.748485, 1.5185, 1.139625], [0.012855, 0.0, 4.41952], [6.146855, 1.5185, 4.41952]]}, "structure_after_relaxing_A": {"symbols": ["O", "O", "O", "O", "O", "O", "O", "O", "O", "O", "O", "O", "Al", "Ga", "Al", "Ga", "Ga", "Ga", "Ga", "Ga"], "cell": [[12.268, 0.0, 0.0], [0.0, 3.037, 0.0], [-1.406467, 0.0, 5.5581]], "positions": [[1.869333, 0.0, 0.610658], [7.924482, 1.5185, 0.635338], [5.778756, 0.0, 1.44051], [11.874594, 1.5185, 1.445678], [9.457554, -0.0, 2.380119], [3.422482, 1.5185, 2.459584], [1.403979, 0.0, 3.177981], [7.439051, 1.5185, 3.098516], [5.082777, -0.0, 4.11759], [-1.013061, 1.5185, 4.112423], [8.9922, -0.0, 4.947443], [2.937051, 1.5185, 4.922763], [7.61917, -0.0, 1.737557], [1.538336, 1.5185, 1.764737], [3.242363, 0.0, 3.820543], [9.323197, 1.5185, 3.793364], [10.870662, 0.0, 1.156863], [4.77189, 1.5185, 1.150682], [-0.009129, -0.0, 4.401237], [6.089643, 1.5185, 4.407419]]}}], "superlattice": {"thicknesses_A": {"β-Al₀.₅Ga₁.₅O₃": 13.9, "β-Al₀.₇₅In₀.₂₅GaO₃": 14.1}, "atoms_held": [1, 4, 7, 10, 13, 16, 19, 21, 23, 25, 26, 28, 31, 34, 37, 39, 41, 44, 46, 48, 51, 53, 54, 56, 58, 60, 63, 66, 69, 72, 75, 78, 80, 82, 85, 88, 91, 93, 95, 98], "structure_before_relaxing_A": {"symbols": ["O", "O", "O", "O", "O", "O", "O", "O", "O", "O", "O", "O", "O", "O", "O", "O", "O", "O", "O", "O", "O", "O", "O", "O", "O", "O", "O", "O", "O", "O", "Al", "Al", "Al", "Ga", "Ga", "Ga", "Al", "Al", "Ga", "Ga", "Ga", "Ga", "Ga", "Ga", "Ga", "Ga", "Ga", "Ga", "Ga", "Ga", "O", "O", "O", "O", "O", "O", "O", "O", "O", "O", "O", "O", "O", "O", "O", "O", "O", "O", "O", "O", "O", "O", "O", "O", "O", "O", "O", "O", "O", "O", "In", "In", "Al", "Al", "Al", "Al", "Al", "Al", "Al", "Al", "Ga", "Ga", "Ga", "Ga", "Ga", "Ga", "Ga", "Ga", "Ga", "Ga"], "cell": [[12.268, 0.0, 0.0], [0.0, 3.037, 0.0], [5.327925, 0.0, 28.001078]], "positions": [[1.869333, 0.0, 0.610658], [12.730866, 0.0, 6.168758], [11.324399, 0.0, 11.726858], [7.924482, 1.5185, 0.635338], [6.518015, 1.5185, 6.193438], [5.111548, 1.5185, 11.751538], [5.778756, 0.0, 1.44051], [4.372289, 0.0, 6.99861], [2.965822, 0.0, 12.55671], [11.874594, 1.5185, 1.445678], [10.468127, 1.5185, 7.003778], [9.06166, 1.5185, 12.561878], [9.457554, 0.0, 2.380119], [8.051087, 0.0, 7.938219], [6.64462, 0.0, 13.496319], [3.422482, 1.5185, 2.459584], [2.016015, 1.5185, 8.017684], [12.877548, 1.5185, 13.575784], [1.403979, 0.0, 3.177981], [12.265512, 0.0, 8.736081], [7.439051, 1.5185, 3.098516], [6.032584, 1.5185, 8.656616], [5.082777, 0.0, 4.11759], [3.67631, 0.0, 9.67569], [11.254939, 1.5185, 4.112423], [9.848472, 1.5185, 9.670523], [8.9922, 0.0, 4.947443], [7.585733, 0.0, 10.505543], [2.937051, 1.5185, 4.922763], [13.798584, 1.5185, 10.480863], [7.61917, 0.0, 1.737557], [6.212703, 0.0, 7.295657], [4.806236, 0.0, 12.853757], [1.538336, 1.5185, 1.764737], [12.399869, 1.5185, 7.322837], [10.993402, 1.5185, 12.880937], [3.242363, 0.0, 3.820543], [1.835896, 0.0, 9.378643], [9.323197, 1.5185, 3.793364], [7.91673, 1.5185, 9.351464], [10.870662, 0.0, 1.156863], [9.464195, 0.0, 6.714963], [8.057728, 0.0, 12.273063], [4.77189, 1.5185, 1.150682], [3.365423, 1.5185, 6.708782], [14.226956, 1.5185, 12.266882], [12.258871, 0.0, 4.401237], [10.852404, 0.0, 9.959337], [6.089643, 1.5185, 4.407419], [4.683176, 1.5185, 9.965519], [9.92888, 0.0, 17.400263], [8.559317, 0.0, 23.042594], [3.861186, 1.5185, 17.167601], [14.759623, 1.5185, 22.809932], [13.620551, 0.0, 18.075699], [12.250988, 0.0, 23.71803], [7.77074, 1.5185, 18.217538], [6.401177, 1.5185, 23.859869], [5.48516, 0.0, 19.308758], [16.383597, 0.0, 24.951089], [11.378798, 1.5185, 19.166398], [10.009235, 1.5185, 24.808729], [10.80119, 0.0, 14.244601], [9.431627, 0.0, 19.886932], [8.062064, 0.0, 25.529263], [4.740434, 1.5185, 14.412741], [15.638871, 1.5185, 20.055072], [14.269308, 1.5185, 25.697403], [14.478218, 0.0, 15.167094], [13.108655, 0.0, 20.809425], [11.739092, 0.0, 26.451756], [8.493608, 1.5185, 15.320297], [7.124045, 1.5185, 20.962628], [5.754482, 1.5185, 26.604959], [6.367976, 0.0, 16.137448], [4.998413, 0.0, 21.779779], [15.89685, 0.0, 27.42211], [12.304287, 1.5185, 15.97234], [10.934724, 1.5185, 21.614671], [9.565161, 1.5185, 27.257002], [15.70659, 0.0, 18.508804], [14.337027, 0.0, 24.151135], [9.580614, 1.5185, 18.525214], [8.211051, 1.5185, 24.167545], [12.614707, 0.0, 14.867626], [11.245144, 0.0, 20.509957], [9.875581, 0.0, 26.152288], [6.646172, 1.5185, 15.039435], [5.276609, 1.5185, 20.681766], [16.175046, 1.5185, 26.324097], [6.765906, 0.0, 17.935981], [5.396343, 0.0, 23.578312], [12.628332, 1.5185, 17.774259], [11.258769, 1.5185, 23.41659], [9.49064, 0.0, 15.602867], [8.121077, 0.0, 21.245198], [6.751514, 0.0, 26.887529], [3.213028, 1.5185, 15.48334], [14.111465, 1.5185, 21.125671], [12.741902, 1.5185, 26.768002]]}, "structure_after_relaxing_A": {"symbols": ["O", "O", "O", "O", "O", "O", "O", "O", "O", "O", "O", "O", "O", "O", "O", "O", "O", "O", "O", "O", "O", "O", "O", "O", "O", "O", "O", "O", "O", "O", "Al", "Al", "Al", "Ga", "Ga", "Ga", "Al", "Al", "Ga", "Ga", "Ga", "Ga", "Ga", "Ga", "Ga", "Ga", "Ga", "Ga", "Ga", "Ga", "O", "O", "O", "O", "O", "O", "O", "O", "O", "O", "O", "O", "O", "O", "O", "O", "O", "O", "O", "O", "O", "O", "O", "O", "O", "O", "O", "O", "O", "O", "In", "In", "Al", "Al", "Al", "Al", "Al", "Al", "Al", "Al", "Ga", "Ga", "Ga", "Ga", "Ga", "Ga", "Ga", "Ga", "Ga", "Ga"], "cell": [[12.268, 0.0, 0.0], [0.0, 3.037, 0.0], [5.327925, 0.0, 28.001078]], "positions": [[1.882372, -0.0, 0.596835], [12.730866, 0.0, 6.168758], [11.308163, 0.0, 11.733655], [7.897887, 1.5185, 0.639171], [6.518015, 1.5185, 6.193438], [5.152096, 1.5185, 11.772149], [5.762262, -0.0, 1.401899], [4.372289, 0.0, 6.99861], [3.007903, 0.0, 12.59018], [11.878706, 1.5185, 1.469068], [10.468127, 1.5185, 7.003778], [9.042492, 1.5185, 12.564039], [9.453317, -0.0, 2.368673], [8.051087, 0.0, 7.938219], [6.682723, 0.0, 13.593572], [3.422184, 1.5185, 2.448707], [2.016015, 1.5185, 8.017684], [12.875106, 1.5185, 13.556838], [1.405503, -0.0, 3.176156], [12.265512, 0.0, 8.736081], [7.432826, 1.5185, 3.094364], [6.032584, 1.5185, 8.656616], [5.084972, -0.0, 4.107183], [3.67631, 0.0, 9.67569], [11.252007, 1.5185, 4.119252], [9.848472, 1.5185, 9.670523], [8.9922, 0.0, 4.947443], [7.58222, 0.0, 10.515609], [2.937051, 1.5185, 4.922763], [13.813601, 1.5185, 10.490728], [7.603623, 0.0, 1.747164], [6.212703, 0.0, 7.295657], [4.871365, 0.0, 12.894968], [1.538225, 1.5185, 1.754596], [12.399869, 1.5185, 7.322837], [10.960323, 1.5185, 12.886988], [3.240438, -0.0, 3.816483], [1.835896, 0.0, 9.378643], [9.327717, 1.5185, 3.790151], [7.91673, 1.5185, 9.351464], [10.88109, -0.0, 1.149323], [9.464195, 0.0, 6.714963], [8.038959, 0.0, 12.297568], [4.746987, 1.5185, 1.115464], [3.365423, 1.5185, 6.708782], [14.254102, 1.5185, 12.273814], [12.258871, 0.0, 4.401237], [10.849198, 0.0, 9.964934], [6.089643, 1.5185, 4.407419], [4.69098, 1.5185, 9.982416], [9.903724, -0.0, 17.387135], [8.559317, 0.0, 23.042594], [3.898686, 1.5185, 17.162335], [14.759623, 1.5185, 22.809932], [13.620551, 0.0, 18.075699], [12.244213, -0.0, 23.707088], [7.77074, 1.5185, 18.217538], [6.409029, 1.5185, 23.876002], [5.48516, 0.0, 19.308758], [16.36537, -0.0, 24.92521], [11.378798, 1.5185, 19.166398], [10.026031, 1.5185, 24.828413], [10.825094, 0.0, 14.296615], [9.431627, 0.0, 19.886932], [8.091299, 0.0, 25.545111], [4.722446, 1.5185, 14.263164], [15.638871, 1.5185, 20.055072], [14.253511, 1.5185, 25.717555], [14.516676, 0.0, 15.226365], [13.108655, 0.0, 20.809425], [11.795135, 0.0, 26.473627], [8.436243, 1.5185, 15.267866], [7.124045, 1.5185, 20.962628], [5.719131, 1.5185, 26.578051], [6.325024, -0.0, 16.108076], [4.998413, 0.0, 21.779779], [15.839839, -0.0, 27.364509], [12.322731, 1.5185, 15.984607], [10.934724, 1.5185, 21.614671], [9.660742, 1.5185, 27.315646], [15.70659, 0.0, 18.508804], [14.30777, 0.0, 24.155315], [9.580614, 1.5185, 18.525214], [8.232113, 1.5185, 24.174311], [12.668632, 0.0, 14.901145], [11.245144, 0.0, 20.509957], [9.923948, 0.0, 26.194812], [6.558584, 1.5185, 14.988493], [5.276609, 1.5185, 20.681766], [16.144057, 1.5185, 26.277687], [6.754819, -0.0, 17.915486], [5.396343, 0.0, 23.578312], [12.636574, 1.5185, 17.779009], [11.258769, 1.5185, 23.41659], [9.445071, -0.0, 15.59372], [8.121077, 0.0, 21.245198], [6.724868, -0.0, 26.825191], [3.277096, 1.5185, 15.454002], [14.111465, 1.5185, 21.125671], [12.773033, 1.5185, 26.873419]]}}, "run_times": ["r²SCAN relaxation of a strained layer in the DFT code, 2 runs (20 atoms): 18 to 50 s each on 16 vCPUs (AMD EPYC).", "r²SCAN bands and permittivity of a strained layer in the DFT code, 2 runs (20 atoms): 70 to 78 s each on 16 vCPUs (AMD EPYC).", "r²SCAN, HSE06, dielectric-dependent hybrid and spin–orbit levels of a strained layer in the DFT code, 2 runs (20 atoms): 117 to 171 s each on 16 vCPUs (Intel Xeon).", "r²SCAN relaxation of the superlattice (100 atoms): 65 s on 16 vCPUs (AMD EPYC)."]}